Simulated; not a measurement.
{"material": "amorphous In₅₈Ga₂₄Mg₁₈ oxide", "nominal_atomic_percent": {"Ga": 9.96, "In": 24.07, "Mg": 7.47, "O": 58.51}, "how_its_cells_were_made": "The learned potential PET-MAD-S 1.6 cooled 6 melts of about 100 atoms (starting temperature 3200 to 4100 K) at 71 to 680 K/ps, with its pressure corrected to DFT's, to 45% of their starting temperature, and then to 300 K in a few ps. VASP, in r²SCAN+rVV10 without spin, then relaxed each glass's atoms and volume at 0 K. Springs kept the hot anions from pairing. So fast a quench leaves more disorder than a real glass has, and the composition may really crystallise or unmix.", "cell": "Number 5 of 6. One cell's values scatter about the glass's.", "atoms_in_the_cell": {"Ga": 10, "In": 24, "Mg": 7, "O": 58}, "structure": {"method": "A learned potential's quench, last relaxed in r²SCAN+rVV10 by our DFT code.", "cubic_cell_side_angstrom": 10.788, "positions_angstrom": {"Ga": [[5.27, 6.35, 4.38], [3.1, 9.51, 7.93], [2.51, 5.58, 5.13], [10.71, 7.09, 4.07], [1.27, 0.71, 2.92], [6.18, 3.65, 7.31], [2.31, 6.68, 2.14], [7.82, 8.61, 2.81], [6.55, 1.11, 6.09], [0.92, 3.24, 7.11]], "In": [[0.15, 10.43, 9.48], [5.74, 9.12, 5.41], [0.58, 0.45, 6.14], [7.82, 10.43, 0.37], [4.9, 6.56, 7.47], [10.74, 6.5, 7.04], [2.53, 8.89, 4.63], [0.0, 8.84, 1.51], [3.68, 1.58, 4.77], [6.82, 3.5, 3.76], [8.96, 0.51, 3.65], [5.32, 8.36, 0.87], [6.05, 2.34, 10.6], [2.01, 7.04, 9.93], [6.85, 5.42, 1.25], [3.58, 2.05, 7.95], [0.45, 3.43, 4.0], [9.06, 2.54, 1.05], [8.69, 9.11, 6.53], [9.91, 5.65, 1.52], [3.8, 3.64, 2.1], [3.08, 0.11, 0.15], [9.36, 4.64, 9.26], [1.22, 3.05, 10.1]], "Mg": [[7.8, 6.05, 6.59], [8.5, 7.72, 9.72], [5.61, 0.76, 2.55], [3.99, 4.54, 9.86], [8.53, 1.65, 8.89], [5.81, 9.96, 8.84], [8.74, 3.21, 6.17]], "O": [[10.46, 3.98, 0.35], [4.57, 8.57, 7.25], [10.49, 2.82, 8.5], [8.67, 7.51, 7.82], [5.06, 3.18, 8.87], [4.18, 0.17, 8.17], [4.4, 1.47, 0.98], [0.4, 6.03, 8.96], [6.36, 9.81, 2.03], [10.46, 2.4, 5.71], [2.84, 10.73, 3.69], [10.34, 1.93, 2.7], [1.52, 7.1, 5.52], [8.26, 4.23, 2.29], [2.04, 9.77, 6.43], [9.68, 7.45, 5.51], [6.89, 10.22, 6.95], [2.63, 4.07, 0.44], [2.31, 3.66, 8.37], [1.32, 8.03, 3.11], [6.9, 8.72, 10.15], [3.65, 6.24, 9.03], [6.85, 0.68, 9.63], [7.79, 1.8, 4.74], [1.78, 9.0, 9.14], [5.34, 4.23, 0.57], [9.03, 9.96, 2.06], [5.59, 5.11, 3.11], [7.29, 1.56, 1.67], [6.71, 7.29, 2.09], [7.17, 4.34, 5.62], [4.32, 9.47, 10.25], [9.89, 8.9, 10.42], [6.47, 5.36, 7.98], [6.45, 7.14, 5.62], [7.89, 9.46, 4.5], [9.53, 0.89, 10.45], [10.75, 5.33, 3.42], [1.17, 4.53, 5.8], [9.96, 10.57, 7.52], [8.51, 6.02, 10.74], [4.2, 5.52, 5.75], [5.07, 2.39, 6.31], [9.45, 7.49, 2.64], [7.98, 3.23, 10.06], [1.31, 10.54, 1.31], [9.34, 4.88, 7.14], [2.76, 5.32, 3.28], [2.18, 1.85, 6.33], [4.36, 7.99, 4.14], [0.86, 6.8, 0.92], [5.41, 0.26, 4.75], [0.12, 10.59, 4.21], [2.15, 2.43, 3.3], [3.53, 7.21, 0.94], [1.79, 1.07, 9.6], [7.5, 2.27, 7.35], [4.99, 2.5, 3.38]]}}, "density": {"method": "The volume that VASP's r²SCAN+rVV10 gave after the learned potential's quench.", "known_error": "It was 4% from the measured density (root mean square) in 45 oxide glasses and dense films.", "g_per_cm3": 6.02}, "thermal_conductivity": {"method": "Calculated by the harmonic theory of Allen and Feldman, in r²SCAN+rVV10 without spin, by our plane-wave PAW DFT code. That relaxed the cell's atoms again at its volume, to 0.003 eV/Å, and found its force constants by perturbation theory, at 500 eV and Γ. They were interpolated to 4×4×4 wavevectors, with the long-ranged forces of the Born charges. A mode's diffusivity sums its couplings to the others by the heat flux, and we gave that sum's delta function a Gaussian's standard deviation of 1.1 meV, which is four spacings of the lower half of the modes. The modes have Bose–Einstein statistics, and the structure is frozen at every temperature. Anharmonicity, the long free paths of sound waves, any electrons' heat and a film's interfaces are left out.", "known_error": "It usually reads low, and it failed its check on films. For about 55 bulk oxide glasses at room temperature, it gave a median 0.8 of the measured value, and 0.65 to 1.1 for eight in ten. About a quarter of those were measured as diffusivities, which we multiplied by our own heat capacities. For 19 oxide and nitride films the median was 0.8 too, but that range was 0.5 to 1.6, and it predicted the changes between one laboratory's films no better than assuming none. In–Zn and In–Ga–Zn oxides read 0.45 to 0.75, and no oxide of Hf or Zr could be checked. Other temperatures are nearly unchecked, and the cold values can be much lower still, as Si₃N₄'s was at 100 K.", "cautions": ["Some of these results are doubtful; see the notes after them."], "at_300_k_w_per_m_k": 0.789, "along_x_y_and_z_at_300_k_w_per_m_k": [0.801, 0.788, 0.78], "by_temperature_w_per_m_k": {"100 K": 0.43, "150 K": 0.572, "200 K": 0.672, "250 K": 0.741, "300 K": 0.789, "400 K": 0.847, "500 K": 0.879, "600 K": 0.897}, "notes_on_the_results": {"cautions": ["In this cell, the Bragg reflections are near or over our limit for a glass, so there may be some crystalline order."]}}, "dielectric_response": {"method": "Perturbation theory in r²SCAN+rVV10 by our DFT code, on a shifted 2×2×2 mesh, with the ions' part from the harmonic modes at Γ. One soft mode can dominate that part in a cell.", "known_error": "These weren't themselves checked against measurements. In 356 oxide cells both constants were a median 2% above those of a method in VASP, whose static constant erred by about 25% against measured oxides. That one was 1.6 to 1.8 times too high for five of nine films with much La or Zr, and only 0.4 to 0.6 of the four highest measured constants, those of Nb₂O₅, SrTa₂O₆, LaLuO₃ and a bismuth borate.", "electronic_dielectric_constant": 4.07, "static_dielectric_constant": 15.7, "mean_born_charges_e": {"Ga": 2.92, "In": 3.19, "Mg": 2.07, "O": -2.07}}, "notes_on_the_results": {"remarks": ["1 of the 6 melts showed Bragg peaks at first, and ended amorphous only when cooled again, faster."]}, "run_times": ["r²SCAN+rVV10 relaxation, perturbation theory with a field and Allen–Feldman sums in our DFT code (99 atoms): 540 s on 16 vCPUs (AMD EPYC)."]}